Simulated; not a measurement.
{"formula": "Y2MgAu4In", "space_group": "P4/mmm", "property": "Bader charges", "method": {"name": "r²SCAN, with Bader's analysis of the density", "program": "our DFT code", "known_error": "In our tests on over 100 crystals, our DFT code's and VASP's mean charges of an element differed by 0.01 e in the median, and by about 0.3 e at most, in perchlorates, where our DFT code's match a calculation with all the electrons."}, "notes": ["A Bader charge is not an oxidation state: in a salt it's usually smaller, and in an alloy it also counts how the atoms share the space.", "Our own script averages the atoms' charges, and gives any maximum of the density on a bond between two like atoms of a non-metal or metalloid to those atoms.", "Electrons between the atoms, as in an electride, count as an atom's unless the density has a maximum there.", "The values leave out spin–orbit coupling."], "values": {"mean_charges_e": {"Y": 1.78, "Mg": 1.57, "Au": -1.37, "In": 0.36}, "mean_basin_volumes_Å3": {"Y": 14.5, "Mg": 6.4, "Au": 27.7, "In": 19.9}}, "structure": {"cell": {"a": 4.893, "c": 6.94}, "sites": [["Y", "1a", 0, 0, 0], ["Y", "1d", 0.5, 0.5, 0.5], ["Mg", "1b", 0, 0, 0.5], ["Au", "4i", 0, 0.5, 0.2595], ["In", "1c", 0.5, 0.5, 0]], "relaxed_in": "r²SCAN", "starting_structure": "a calculated one from the Open Quantum Materials Database"}, "ground_state": {"method": "r²SCAN", "program": "our DFT code", "energy_above_hull_meV_per_atom": 28, "magnetic_order": "none"}, "run_times": {"this_property": ["Our DFT code, r²SCAN single point with Bader charges (8 atoms, 490 k-points): 17 s on 4 vCPUs (AMD EPYC)."]}}